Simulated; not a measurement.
{"formula": "Ce6Mg23Sb", "space_group": "Fm-3m", "property": "electric field gradients and quadrupole couplings", "method": {"name": "r²SCAN", "program": "dft", "known_error": "In our tests on 74 crystals, none a known magnet or with a U, 83 quadrupole couplings lay typically 10% from the measured ones, but small ones can be far off, and in four salts with nearly degenerate d orbitals Fe's Mössbauer splittings were mostly 1.6 to 3 times too large."}, "notes": ["The gradients are for atoms at rest. Vzz is the tensor's principal value of largest size. A coupling is the size of eQVzz/h, for the isotope's tabulated quadrupole moment Q (Stone, IAEA, INDC(NDS)-0833, 2021). A site's number counts its element's sites in the structure's order.", "Spin–orbit coupling is left out, which can move the gradients at and beside Ce and Sb. In our tests it moved some heavy elements' by next to nothing, and Bi's in Bi₂Se₃ by over half.", "The remaining notes are on the crystal's structure and ground state.", "r²SCAN leaves the 4f electron of trivalent Ce at the Fermi level, which can make an insulator a metal. A partly filled 4f shell has several states in r²SCAN, and a calculation can end in one that is up to 0.1 eV per atom above the lowest.", "r²SCAN can give a metal moments that are too large, or that the real one lacks, and can choose the wrong order."], "caution": "Some of these results are doubtful; see the notes after them.", "values": {"sites": {"Ce": {"Vzz_1e21_V_per_m2": null}, "Mg1": {"Vzz_1e21_V_per_m2": 0.0}, "Mg2": {"Vzz_1e21_V_per_m2": -0.42, "asymmetry": 0.37, "Vzz_axis": "along ⟨110⟩", "isotope": "25Mg", "quadrupole_coupling_size_MHz": 2.04, "highest_NQR_line_MHz": 0.598}, "Mg3": {"Vzz_1e21_V_per_m2": -0.21, "asymmetry": 0.03, "Vzz_axis": "along ⟨111⟩ (towards a neighbouring Mg)", "isotope": "25Mg", "quadrupole_coupling_size_MHz": 0.993, "highest_NQR_line_MHz": 0.298}, "Mg4": {"Vzz_1e21_V_per_m2": 0.28, "asymmetry": 0.08, "Vzz_axis": "along ⟨111⟩", "isotope": "25Mg", "quadrupole_coupling_size_MHz": 1.36, "highest_NQR_line_MHz": 0.409}, "Sb": {"Vzz_1e21_V_per_m2": 0.01}}}, "structure": {"cell": {"a": 14.627}, "sites": [["Ce", "24e", 0.284, 0, 0], ["Mg", "4a", 0, 0, 0], ["Mg", "24d", 0, 0.25, 0.25], ["Mg", "32f", 0.1232, 0.1232, 0.1232], ["Mg", "32f", 0.3291, 0.3291, 0.3291], ["Sb", "4b", 0.5, 0.5, 0.5]], "relaxed_in": "r²SCAN", "starting_structure": "a measured one from the Crystallography Open Database"}, "ground_state": {"method": "r²SCAN", "program": "dft", "energy_above_hull_meV_per_atom": 0, "magnetic_order": "ferrimagnetic", "kind_of_order_is_decided_in_this_method": false}, "notes_on_the_results": {"notes": ["In 10²¹ V/m², Vzz comes out as +0.71 (asymmetry 0.00) at Ce. That isn't given as a value, since the f shell may be partly filled, and this calculation can't be relied on for which of its orbitals are filled.", "At Mg4, a coarser mesh of k-points changes the gradient by 8%.", "At Sb, a coarser mesh of k-points may change the gradient by up to a quarter, or by 0.04 × 10²¹ V/m² where it is small.", "At Sb the asymmetry comes out as 0.00, and 121Sb's coupling and highest NQR line as 0.192 and 0.058 MHz. Only Vzz is given as a value, and it shows only that the gradient is near zero, since in a metal so small a one may be mostly the k-mesh's noise.", "The gradients are those of the magnetic state, whose order, uneven filling of the orbitals or slight distortion can give a site a gradient or an asymmetry that the structure's symmetry forbids. Where it makes a site's atoms differ, the largest is given. Vzz runs from −0.42 to −0.40 at Mg2 and from +0.59 to +0.71 at Ce. An NQR line leaves out the hyperfine field of that order, which would split it.", "The remaining notes are on the crystal's structure and ground state.", "The magnetic order is undecided, since the lowest states are too close to rank with confidence.", "A further run with spin–orbit coupling ended with markedly other moments than the ground state's, which may or may not be the coupling's doing."]}, "run_times": {"this_property": ["r²SCAN single point with electric field gradients, 2 runs (30 atoms, spin-polarised): 91 s (4×4×4 k-mesh) and 1.8 min (5×5×5 k-mesh) on 16 vCPUs (AMD EPYC)."]}}